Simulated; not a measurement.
{"formula": "HgCdTeS", "space_group": "R3m", "property": "optical response and colour of a metal", "method": {"name": "r²SCAN+rVV10", "program": "dft", "known_error": "In our tests on 21 metals, its reflectance near 633 nm missed the measured one by 4 percentage points in the median, but by 19 to 28 in copper, TiN and AuAl₂, and in an earlier test by 38 in VN."}, "notes": ["The spectrum is that of independent particles, without local fields or spin–orbit coupling. The free electrons' damping isn't calculated, but taken as 0.1 eV. The transitions between bands are smeared by 0.1 eV, and their lifetimes, which would smooth peaks and dips, are left out.", "A reflectance is a flat surface's at normal incidence, and the colour is that of its mirror reflection in daylight. They and ε are means over polarisations. The film is free-standing and has that mean ε, and the sunlight is AM1.5G. The sphere is far smaller than the wavelength, and a value for a range is a mean over photon energy."], "caution": "Some of these results are doubtful; see the notes after them.", "values": {"unscreened_plasma_energy_of_free_electrons_eV": null, "polarisation_of_plasmon_and_onset": "none, as they are those of the mean ε", "lowest_plasmon_eV": null, "interband_onset_eV": null, "reflectance_percent": {"450 nm": 32, "550 nm": 31, "633 nm": 29, "650 nm": 29}, "permittivity_at_633_nm": {"ε1": 10, "ε2": 2.9}, "interband_ε2": {"0.5 eV": 2.2, "0.75 eV": 1.7, "1 eV": 1.7, "1.25 eV": 1.8, "1.5 eV": 1.8, "2 eV": 3.1, "3 eV": 6.8, "5 eV": 7.3}, "colour_CIELAB": {"L*": 62, "a*": -2, "b*": -1, "C*": 2}, "sunlight_absorbed_by_an_opaque_piece_percent": 72, "daylight_through_a_10_nm_film_percent": 54, "width_of_hyperbolic_range_eV": 0.0, "absorption_of_a_small_sphere_in_water_um2_per_um3": {"400 to 700 nm": 7.8, "700 to 1350 nm": 1.6}, "mean_interband_ε2_from_800_to_2500_nm": 1.8}, "structure": {"cell": {"a": 4.377, "c": 21.51}, "sites": [["Hg", "3a", 0, 0, 0], ["Cd", "3a", 0, 0, 0.482], ["Te", "3a", 0, 0, 0.6137], ["S", "3a", 0, 0, 0.1185]], "relaxed_in": "r²SCAN+rVV10", "starting_structure": "a calculated one from the Alexandria database"}, "ground_state": {"method": "r²SCAN+rVV10", "program": "dft", "energy_above_hull_meV_per_atom": 85, "magnetic_order": "none"}, "notes_on_the_results": {"notes": ["In this method it is a semimetal, whose few free carriers depend on how the Fermi level is smeared. Their plasma energy comes out about 0.2 eV (0.2 across c and 0.1 along c), which is too rough to count as a value, and the plasmon gets none either.", "Up to 8 eV, the mean ε₂ of the transitions between bands has local peaks of 7.2 at 2.8 eV and 11 at 5.6 eV. It is already over 1 at 0.3 eV, the lowest energy that is looked at, so no onset is given.", "At 633 nm, depending on the polarisation, it reflects 30% across c and 27% along c, a contrast of 3 points.", "The absorption of a small sphere of it in water has no strong, clear peak between 0.5 and 5 eV, but rises to 33 μm² per μm³ by 5 eV. The sphere's plasmon needs ε₁ near −3.5 and a small ε₂.", "From 5.57 eV to 6.01 eV, ε₁ is negative for one polarisation and positive for another, and that is the widest of several such stretches. But to count as hyperbolic it has to be larger in size than ε₂ in both, and no such range is 0.05 eV wide. Within that stretch it comes nearest at 5.66 eV, where ε is 1.8 + 11i across c and −1.5 + 9.6i along c.", "The remaining notes are on the crystal's structure and ground state.", "The ground state's bands, in r²SCAN+rVV10, touch or overlap only slightly, and that functional can close a real gap."]}, "run_times": {"this_property": ["r²SCAN+rVV10 single point with independent-particle optics (4 atoms, 500 k-points, 33 empty bands): 27 min on 4 vCPUs (AMD EPYC)."]}}